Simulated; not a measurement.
{"formula": "Hg2CdTe3", "space_group": "Cc", "property": "surface energy and work function", "of": {"face": "(0 1 0)", "termination": "HgCdTe2, with Hg2Te2 at 2.31 Å beneath it as cut"}, "method": {"name": "r²SCAN+rVV10 on a slab", "program": "dft"}, "notes": ["The cut breaks 3.3 Cd–Te (2.82 Å) and 3.3 Hg–Te (2.83 Å) bonds per nm², for the two new faces together.", "The slab is bare and stoichiometric. A learned potential (PET-OMat) chose its cut and starting positions, from which r²SCAN+rVV10 relaxed it.", "The values leave out spin–orbit coupling."], "caution": "Some of these results are doubtful; see the notes after them.", "structure": {"cell": {"a": 7.987, "b": 13.836, "c": 7.992, "beta": 109.48}, "sites": [["Hg", "4a", 0, 0.0832, 0], ["Hg", "4a", 0.0005, 0.25, 0.5005], ["Cd", "4a", -0.0003, 0.4166, 0.9997], ["Te", "4a", 0.3745, 0.4165, 0.1249], ["Te", "4a", 0.3755, 0.0829, 0.1256], ["Te", "4a", 0.3757, 0.2498, 0.6253]], "relaxed_in": "r²SCAN+rVV10", "starting_structure": "a calculated one from the Alexandria database", "slab": {"atoms": 24, "thickness_A": 13.8, "surface_cell": {"a": 7.99, "b": 7.99, "gamma": 70.5}}}, "values": {"surface_energy_J_per_m2": null, "work_function_eV": null}, "ground_state": {"method": "r²SCAN+rVV10", "program": "dft", "energy_above_hull_meV_per_atom": 4, "magnetic_order": "none"}, "notes_on_the_results": {"notes": ["More than 3.5 Å below the face, neighbouring atoms move 0.5 Å against each other as the slab relaxes, so it may no longer be a piece of this crystal. So its figures are unreliable, and none is given as a value.", "The remaining notes are on the crystal's structure and ground state.", "In r²SCAN+rVV10, a gap as narrow as this crystal's is often half the real one, or less."], "on_the_method": {"known_error": "None applies, since it gives no value."}}, "run_times": {"this_property": ["The learned potential PET-OMat, first guess at the structure, which DFT may not use (12 atoms): 9 s on 4 vCPUs (AMD EPYC).", "The learned potential PET-OMat, screening and relaxations of candidate slabs, 3 runs (at most 112 atoms): from 62 s (1 face) to 5.8 min (15 faces) on 16 vCPUs (AMD EPYC), summing to 8.1 min.", "r²SCAN+rVV10 relaxation in a fixed cell, 5 runs (24 atoms, 25 k-points, cell with vacuum): from 53 s (4 steps) to 3.1 min (7 steps) on 16 vCPUs, summing to 12 min.", "r²SCAN+rVV10 single point, 6 runs: from 54 s (12 atoms, 441 k-points) to 2.2 min (24 atoms, 49 k-points, cell with vacuum) on 16 vCPUs (AMD EPYC), summing to 11 min.", "r²SCAN+rVV10 single point (24 atoms, 49 k-points, cell with vacuum): 5.6 min on 4 vCPUs (Intel Xeon 6975P-C).", "r²SCAN+rVV10 single point (12 atoms, 490 k-points): 6 s on one H100 GPU.", "r²SCAN+rVV10 single point with band energies (24 atoms, 49 k-points, bands at 20 k-points, cell with vacuum): 7 s on one H100 GPU.", "r²SCAN+rVV10 single point with band energies, 2 runs (24 atoms, 49 k-points, bands at 20 k-points, cell with vacuum): 2.6 to 3.0 min each on 16 vCPUs (AMD EPYC).", "Together these used 10 vCPU-hours and 12 s of an H100.", "These runs were for 5 cuts of its faces together."]}}